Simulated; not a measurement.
{"series": "On surfaces of AlF₃, a metal atom takes 1 NH₂ in exchange for the surface's halide", "what_changes": "the face or the site", "about": "These values are gathered from the members' own records, and the series may have further members that aren't given here. A pair of members is compared in the methods that have both. The methods disagree on it if two put it in opposite orders, each by more than any stated margin, and it's otherwise too close to tell if one is within that margin. Signs are counted likewise. A percentage is null where the mean size is within the margin. Agreement between methods doesn't show that they're right.", "quantities": [{"quantity": "the energy to take up the last ligand from its acid, in eV", "methods_and_checks": ["A model of a step in thermal atomic layer etching. Materials and reagents are varied systematically, so this pair needn't be a known or workable etch. Each value is the energy of its equation's right side less the left, so a large positive one is a very unfavourable step. What isn't in square brackets is a gas. Each gas is the one written molecule, though some would condense or form dimers, as those of Al and Ga do strongly. Plane-wave PAW DFT, with no zero-point terms. Learned potentials proposed the structures, r²SCAN+rVV10 converged them, and any other method is a single point on those. RPBE has no dispersion term, so can put a state that dispersion binds, as it does a large adsorbed molecule, far too high. This sort missed our check against the temperatures at which chlorosilanes and TiCl₄ begin to etch fluoride powders, which tests only an order. Over 17 cases, the energy of an atom's whole removal from one flat face in r²SCAN+rVV10 put 28 of 38 like pairs (74%) in the measured order, where the mark was 75% and chance gives 50%. Those cases rest on seven slabs, and no other ligand or sort of surface was tested. With two or more ligands on the atom, one search alone can miss a far lower form. "], "members": [{"member": "α-AlF₃(01-12) at its fivefold site", "note": "[surface] + NH₃ → [Al with 1 NH₂] + HF.", "r²SCAN+rVV10": 0.5, "HSE06-D3(BJ)": 0.38, "rev-vdW-DF2": 0.42, "RPBE": 0.59, "ωB97M-V": 0.44}, {"member": "α-AlF₃(01-12) at its sixfold site", "note": "[surface] + NH₃ → [Al with 1 NH₂] + HF.", "r²SCAN+rVV10": 0.5, "HSE06-D3(BJ)": 0.38, "rev-vdW-DF2": 0.42, "RPBE": 0.59, "ωB97M-V": 0.44}, {"member": "α-AlF₃(01-12) with one added AlF₃ unit", "note": "[surface] + NH₃ → [Al with 1 NH₂] + HF. With 1 NH₂, the Al atom has moved 3.4 Å from its site.", "r²SCAN+rVV10": 0.17, "HSE06-D3(BJ)": 0.08, "rev-vdW-DF2": 0.09, "RPBE": 0.26, "ωB97M-V": 0.11}], "agreement": {"margin": 0.03, "all methods but RPBE": {"on_each_member's_sign": {"agree": 3, "disagree": 0}, "on_each_pair's_order": {"agree": 2, "disagree": 0, "too_close_to_tell": 1}}, "all methods": {"on_each_member's_sign": {"agree": 3, "disagree": 0}, "on_each_pair's_order": {"agree": 2, "disagree": 0, "too_close_to_tell": 1}}, "HSE06-D3(BJ) against r²SCAN+rVV10": {"on_each_member's_sign": {"agree": 3, "disagree": 0}, "on_each_pair's_order": {"agree": 2, "disagree": 0, "too_close_to_tell": 1}, "mean_difference": -0.11, "mean_absolute_difference_as_percent_of_the_mean_size": 28.2, "mean_absolute_difference_in_changes_between_members_as_percent_of_their_mean_size": 9.1}, "rev-vdW-DF2 against r²SCAN+rVV10": {"on_each_member's_sign": {"agree": 3, "disagree": 0}, "on_each_pair's_order": {"agree": 2, "disagree": 0, "too_close_to_tell": 1}, "mean_difference": -0.08, "mean_absolute_difference_as_percent_of_the_mean_size": 20.5, "mean_absolute_difference_in_changes_between_members_as_percent_of_their_mean_size": 0.0}, "ωB97M-V against r²SCAN+rVV10": {"on_each_member's_sign": {"agree": 3, "disagree": 0}, "on_each_pair's_order": {"agree": 2, "disagree": 0, "too_close_to_tell": 1}, "mean_difference": -0.06, "mean_absolute_difference_as_percent_of_the_mean_size": 15.4, "mean_absolute_difference_in_changes_between_members_as_percent_of_their_mean_size": 0.0}, "RPBE against r²SCAN+rVV10": {"on_each_member's_sign": {"agree": 3, "disagree": 0}, "on_each_pair's_order": {"agree": 2, "disagree": 0, "too_close_to_tell": 1}, "mean_difference": 0.09, "mean_absolute_difference_as_percent_of_the_mean_size": 23.1, "mean_absolute_difference_in_changes_between_members_as_percent_of_their_mean_size": 0.0}}}, {"quantity": "the energy for the atom to leave with its ligands, in eV", "methods_and_checks": ["A model of a step in thermal atomic layer etching. Materials and reagents are varied systematically, so this pair needn't be a known or workable etch. Each value is the energy of its equation's right side less the left, so a large positive one is a very unfavourable step. What isn't in square brackets is a gas. Each gas is the one written molecule, though some would condense or form dimers, as those of Al and Ga do strongly. Plane-wave PAW DFT, with no zero-point terms. Learned potentials proposed the structures, r²SCAN+rVV10 converged them, and any other method is a single point on those. RPBE has no dispersion term, so can put a state that dispersion binds, as it does a large adsorbed molecule, far too high. This sort missed our check against the temperatures at which chlorosilanes and TiCl₄ begin to etch fluoride powders, which tests only an order. Over 17 cases, the energy of an atom's whole removal from one flat face in r²SCAN+rVV10 put 28 of 38 like pairs (74%) in the measured order, where the mark was 75% and chance gives 50%. Those cases rest on seven slabs, and no other ligand or sort of surface was tested. With two or more ligands on the atom, one search alone can miss a far lower form. "], "members": [{"member": "α-AlF₃(01-12) at its fivefold site", "note": "[Al with 1 NH₂] → [vacancy] + AlF₂(NH₂). In r²SCAN+rVV10 the vacancy can heal by 0.7 eV.", "r²SCAN+rVV10": 6.06, "HSE06-D3(BJ)": 5.65, "rev-vdW-DF2": 5.17, "RPBE": 3.49, "ωB97M-V": 5.84}, {"member": "α-AlF₃(01-12) at its sixfold site", "note": "[Al with 1 NH₂] → [vacancy] + AlF₂(NH₂). In r²SCAN+rVV10 the vacancy can heal by 0.8 eV.", "r²SCAN+rVV10": 6.12, "HSE06-D3(BJ)": 5.72, "rev-vdW-DF2": 5.22, "RPBE": 3.57, "ωB97M-V": 5.9}, {"member": "α-AlF₃(01-12) with one added AlF₃ unit", "note": "[Al with 1 NH₂] → [vacancy] + AlF₂(NH₂). With 1 NH₂, the Al atom has moved 3.4 Å from its site.", "r²SCAN+rVV10": 4.2, "HSE06-D3(BJ)": 3.91, "rev-vdW-DF2": 3.59, "RPBE": 2.41, "ωB97M-V": 4.03}], "agreement": {"margin": 0.03, "all methods but RPBE": {"on_each_member's_sign": {"agree": 3, "disagree": 0}, "on_each_pair's_order": {"agree": 3, "disagree": 0}}, "all methods": {"on_each_member's_sign": {"agree": 3, "disagree": 0}, "on_each_pair's_order": {"agree": 3, "disagree": 0}}, "HSE06-D3(BJ) against r²SCAN+rVV10": {"on_each_member's_sign": {"agree": 3, "disagree": 0}, "on_each_pair's_order": {"agree": 3, "disagree": 0}, "mean_difference": -0.367, "mean_absolute_difference_as_percent_of_the_mean_size": 6.7, "mean_absolute_difference_in_changes_between_members_as_percent_of_their_mean_size": 6.2}, "rev-vdW-DF2 against r²SCAN+rVV10": {"on_each_member's_sign": {"agree": 3, "disagree": 0}, "on_each_pair's_order": {"agree": 3, "disagree": 0}, "mean_difference": -0.8, "mean_absolute_difference_as_percent_of_the_mean_size": 14.7, "mean_absolute_difference_in_changes_between_members_as_percent_of_their_mean_size": 15.1}, "ωB97M-V against r²SCAN+rVV10": {"on_each_member's_sign": {"agree": 3, "disagree": 0}, "on_each_pair's_order": {"agree": 3, "disagree": 0}, "mean_difference": -0.203, "mean_absolute_difference_as_percent_of_the_mean_size": 3.7, "mean_absolute_difference_in_changes_between_members_as_percent_of_their_mean_size": 2.6}, "RPBE against r²SCAN+rVV10": {"on_each_member's_sign": {"agree": 3, "disagree": 0}, "on_each_pair's_order": {"agree": 3, "disagree": 0}, "mean_difference": -2.3, "mean_absolute_difference_as_percent_of_the_mean_size": 42.2, "mean_absolute_difference_in_changes_between_members_as_percent_of_their_mean_size": 40.6}}}, {"quantity": "the energy of the whole removal from this site, in eV", "methods_and_checks": ["A model of a step in thermal atomic layer etching. Materials and reagents are varied systematically, so this pair needn't be a known or workable etch. Each value is the energy of its equation's right side less the left, so a large positive one is a very unfavourable step. What isn't in square brackets is a gas. Each gas is the one written molecule, though some would condense or form dimers, as those of Al and Ga do strongly. Plane-wave PAW DFT, with no zero-point terms. Learned potentials proposed the structures, r²SCAN+rVV10 converged them, and any other method is a single point on those. RPBE has no dispersion term, so can put a state that dispersion binds, as it does a large adsorbed molecule, far too high. This sort missed our check against the temperatures at which chlorosilanes and TiCl₄ begin to etch fluoride powders, which tests only an order. Over 17 cases, the energy of an atom's whole removal from one flat face in r²SCAN+rVV10 put 28 of 38 like pairs (74%) in the measured order, where the mark was 75% and chance gives 50%. Those cases rest on seven slabs, and no other ligand or sort of surface was tested. With two or more ligands on the atom, one search alone can miss a far lower form. "], "members": [{"member": "α-AlF₃(01-12) at its fivefold site", "note": "[surface] + NH₃ → [vacancy] + AlF₂(NH₂) + HF. In r²SCAN+rVV10 the vacancy can heal by 0.7 eV.", "r²SCAN+rVV10": 6.56, "HSE06-D3(BJ)": 6.03, "rev-vdW-DF2": 5.58, "RPBE": 4.08, "ωB97M-V": 6.28}, {"member": "α-AlF₃(01-12) at its sixfold site", "note": "[surface] + NH₃ → [vacancy] + AlF₂(NH₂) + HF. In r²SCAN+rVV10 the vacancy can heal by 0.8 eV.", "r²SCAN+rVV10": 6.62, "HSE06-D3(BJ)": 6.1, "rev-vdW-DF2": 5.64, "RPBE": 4.17, "ωB97M-V": 6.34}, {"member": "α-AlF₃(01-12) with one added AlF₃ unit", "note": "[surface] + NH₃ → [vacancy] + AlF₂(NH₂) + HF.", "r²SCAN+rVV10": 4.37, "HSE06-D3(BJ)": 3.99, "rev-vdW-DF2": 3.68, "RPBE": 2.66, "ωB97M-V": 4.14}], "agreement": {"margin": 0.03, "all methods but RPBE": {"on_each_member's_sign": {"agree": 3, "disagree": 0}, "on_each_pair's_order": {"agree": 3, "disagree": 0}}, "all methods": {"on_each_member's_sign": {"agree": 3, "disagree": 0}, "on_each_pair's_order": {"agree": 3, "disagree": 0}}, "HSE06-D3(BJ) against r²SCAN+rVV10": {"on_each_member's_sign": {"agree": 3, "disagree": 0}, "on_each_pair's_order": {"agree": 3, "disagree": 0}, "mean_difference": -0.477, "mean_absolute_difference_as_percent_of_the_mean_size": 8.1, "mean_absolute_difference_in_changes_between_members_as_percent_of_their_mean_size": 6.7}, "rev-vdW-DF2 against r²SCAN+rVV10": {"on_each_member's_sign": {"agree": 3, "disagree": 0}, "on_each_pair's_order": {"agree": 3, "disagree": 0}, "mean_difference": -0.883, "mean_absolute_difference_as_percent_of_the_mean_size": 15.1, "mean_absolute_difference_in_changes_between_members_as_percent_of_their_mean_size": 12.9}, "ωB97M-V against r²SCAN+rVV10": {"on_each_member's_sign": {"agree": 3, "disagree": 0}, "on_each_pair's_order": {"agree": 3, "disagree": 0}, "mean_difference": -0.263, "mean_absolute_difference_as_percent_of_the_mean_size": 4.5, "mean_absolute_difference_in_changes_between_members_as_percent_of_their_mean_size": 2.2}, "RPBE against r²SCAN+rVV10": {"on_each_member's_sign": {"agree": 3, "disagree": 0}, "on_each_pair's_order": {"agree": 3, "disagree": 0}, "mean_difference": -2.21, "mean_absolute_difference_as_percent_of_the_mean_size": 37.8, "mean_absolute_difference_in_changes_between_members_as_percent_of_their_mean_size": 34.2}}}]}